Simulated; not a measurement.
{"formula": "Zr4Zn2In5", "space_group": "P2/m", "property": "plasma frequency and Fermi velocity", "method": {"name": "r²SCAN", "program": "The DFT code and BoltzTraP2 26.3.1", "known_error": "In our tests on 28 metals, its plasma frequencies missed the measured ones by 13% in the median and were mostly too high, most of all in the magnets Fe and FeSn, at 1.7 and 2.6 times the measured."}, "notes": ["BoltzTraP2 interpolated the bands from 5148 irreducible k-points. The sums over the Fermi surface are at 300 K, without spin–orbit coupling. The plasma frequency is Drude's, unscreened. All electrons are taken to have one mean free path λ, which isn't calculated. Correlations that make electrons heavier are left out."], "structure": {"cell": {"a": 7.482, "b": 3.221, "c": 9.551, "beta": 94.85}, "sites": [["Zr", "2m", 0.2461, 0, 0.557], ["Zr", "2m", 0.3322, 0, 0.1271], ["Zn", "2n", 0.4377, 0.5, 0.3709], ["In", "1b", 0, 0.5, 0], ["In", "2n", 0.0615, 0.5, 0.3099], ["In", "2n", 0.3197, 0.5, 0.8397]], "relaxed_in": "r²SCAN", "starting_structure": "a calculated one, made by putting other elements into a structure from the Materials Project or the Crystallography Open Database and relaxing it with the learned potential PET-OMat"}, "values": {"plasma_frequency_eV": 2.14, "rms_fermi_velocity_1e5_m_per_s": 3.59, "resistivity_times_mean_free_path_1e-16_ohm_m2": 42.3, "lowest_plasma_frequency_eV": 1.57, "highest_plasma_frequency_eV": 2.65, "resistivity_times_mean_free_path_along_best_axis_1e-16_ohm_m2": 28.4, "resistivity_times_mean_free_path_along_worst_axis_1e-16_ohm_m2": 73.5}, "ground_state": {"method": "r²SCAN", "program": "dft", "energy_above_hull_meV_per_atom": 13, "magnetic_order": "none"}, "notes_on_the_results": {"notes": ["The plasma frequency is 2.65 eV along b, 2.06 normal to the bc plane and 1.57 along c, with a root mean square of 2.14. On their own k-mesh, these sums have 0.28 states per eV and atom at the Fermi level.", "The resistivity times λ is 28.4 × 10⁻¹⁶ Ω m² along b, 45.0 normal to the bc plane and 73.5 along c, with a harmonic mean of 42.3."]}, "run_times": {"this_property": ["r²SCAN single point with band energies, 11 runs (11 atoms, 192 k-points): from 12 s (bands at 95 k-points) to 60 s (bands at 1,806 k-points) on 16 vCPUs (AMD EPYC), summing to 5.3 min.", "BoltzTraP2, band interpolation and Boltzmann transport, 4 runs (11 atoms, 6 bands): from 3 s (95 irreducible k-points) to 18 s (1,806 irreducible k-points) on 4 vCPUs (AMD EPYC), summing to 31 s.", "BoltzTraP2, band interpolation and Boltzmann transport (11 atoms, 6 bands, 5,148 irreducible k-points): 55 s on 32 vCPUs (AMD EPYC).", "Together these used 1.9 vCPU-hours."]}}